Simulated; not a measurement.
{"formula": "SrGaF5", "space_group": "C2/c", "property": "spin–orbit splittings at the band edges", "method": {"name": "r²SCAN with spin–orbit coupling", "program": "dft", "known_error": "In our tests on 11 semiconductors with no atom heavier than tellurium, r²SCAN's split-off energies were typically 5% under the measured ones (in Carrier and Wei, arXiv:cond-mat/0403409), while its gaps are usually too narrow, and its spin splittings have had only one test against measurement (Sakano et al., arXiv:1205.3005)."}, "notes": ["The bands, and so the gap, were made self-consistent with spin–orbit coupling, with no atom moved.", "The crystal has an inversion, which with time reversal keeps every level twofold, so no band's spins are split.", "The remaining notes are on the crystal's structure and ground state.", "The gap of a halide in r²SCAN is typically 25 to 35% too narrow, by our tests."], "structure": {"cell": {"a": 9.259, "b": 6.655, "c": 7.779, "beta": 114.99}, "sites": [["Sr", "4e", 0, 0.4532, 0.25], ["Ga", "4a", 0, 0, 0], ["F", "4e", 0, 0.0619, 0.25], ["F", "8f", 0.0122, 0.2818, 0.9731], ["F", "8f", 0.2177, 0.0185, 0.6116]], "relaxed_in": "r²SCAN", "starting_structure": "a calculated one from the Open Quantum Materials Database"}, "values": {"r²SCAN_gap_without_the_coupling_eV": 6.88, "r²SCAN_gap_with_the_coupling_eV": 6.88, "valence_top_at": "Γ", "conduction_bottom_at": "Γ", "valence_spin_splitting_meV": 0, "valence_spin_splitting_coefficient_α_eV_Å": 0, "conduction_spin_splitting_meV": 0, "conduction_spin_splitting_coefficient_α_eV_Å": 0}, "ground_state": {"method": "r²SCAN", "program": "dft", "energy_above_hull_meV_per_atom": 34, "magnetic_order": "none"}, "notes_on_the_results": {"notes": ["Without the coupling, neither edge is a threefold level that lies clear of the other bands, so no split-off energy is given.", "The remaining notes are on the crystal's structure and ground state.", "The crystal lies 34 meV per atom above another structure of this formula, one built by analogy with a form of SrAlF₅, in space group P2_1/c."]}, "run_times": {"this_property": ["r²SCAN+SOC single point with band energies (14 atoms, 48 k-points, with a search for the band edges over many further k-points): 14 s on 16 vCPUs (AMD EPYC)."]}}